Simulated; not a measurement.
{"step": "NiCl2* → NiCl* + Cl*", "face": "Ni(111)", "about": "Part of a network of reactions for the thermal atomic layer deposition of Ni on itself. The slab was cut from the crystal at rev-vdW-DF2's lattice (a = 3.497 Å), and is 6.1 Å thick, with its lowest 50% of atoms held. It's a magnet in rev-vdW-DF2, with up to 0.7 μB on an atom, and the learned potentials that proposed its structures take no spin. In rev-vdW-DF2's tests of this slab with Cl, CO and an adatom, a finer k-mesh than the energies' moved an energy of adsorption by up to 0.01 eV (0.8%), a wider cell (where the site was the same) by 0.007 eV (0.4%), and more held layers by 0.01 eV (0.6%), where the percentages are of those energies' mean size. r²SCAN+rVV10 makes the clean slab a stronger magnet than rev-vdW-DF2 does (0.81 μB an atom against 0.65), and can stand apart on it: counted from CH₄ and H₂, it puts a C atom 0.48 eV higher, against at most 0.13 on the pure metals without spin.", "method": "Plane-wave PAW DFT in our DFT code. rev-vdW-DF2 made the structures and vibrations, from starts that learned potentials proposed, and r²SCAN+rVV10, optB88-vdW and RPBE are single points on those structures. optB88-vdW is close kin to rev-vdW-DF2, so their agreement shows little, and RPBE has no dispersion, so it binds large fragments too weakly. A star marks what is adsorbed. Each fragment is alone in its cell on a clean face, where a film that grows is crowded and rough. Energies are electronic, with no zero-point energy unless they say so. The slab is Ni64, with its lowest 32 atoms held, in a cell of 0.85 nm² by 22.5 Å, with a dipole correction. Its k-mesh is 2×2 shifted for structures and 3×3 shifted for energies, which are extrapolated from a Gaussian smearing of 0.2 eV. Each energy had a search for lower electronic states. rev-vdW-DF2's also tested for a magnet, and the other methods have spin only where it found one. Wavenumbers are with the slab held still, so by the reduced mass the stretch of a bond to one of its atoms is too low, by up to about half where that atom is much the lighter. Reactants and products are each at their lowest found, and apart, from runs that aren't among those timed here. For a metal complex that any cycle doses, a whole silane, H2, O2, O3 and N2O, that is only among the forms in which it lands from the gas. Free molecules and solids were relaxed in rev-vdW-DF2 too, in cells and meshes of their own, and each method has one cutoff for them and the slab. Atoms count as bonded within 1.22 times the sum of their covalent radii plus 0.1 Å, and hollows of different stacking aren't told apart.", "search": "The learned potential PET-MAD began 18 scans and 40 guesses with the bonds half made, and refined the lowest, which it also tried at 24 other places. Another learned potential climbed from 32 copies of the lowest tops. DFT tried 3 of the lowest paths, and a lower one may exist. Moves between sites and conformers are taken to be faster than the step. One calculator jumped between all these structures, which is the likely cause of any warning on its trajectory's energy.", "known_errors": ["Against 15 barriers of small molecules on Ru, Rh, Ir and NiAl, derived from measurements (three are those of functionals that match molecular beams, one of them RPBE), the mean absolute error was 0.41 eV (46% of the mean size) in rev-vdW-DF2, 0.50 (55%) in r²SCAN+rVV10, 0.35 (39%) in optB88-vdW and 0.16 (18%) in RPBE. On average rev-vdW-DF2 put the 7 from the gas 0.56 eV (77%) too low, the 5 splittings on the surface 0.29 eV (31%) too low and the 3 recombinations 0.28 eV (22%) too high. In rev-vdW-DF2, 29 differences between them of over 0.2 eV (0.87 on average) were 58% off, and 86% had the right sign. So rev-vdW-DF2 missed our pass mark (0.2 eV and 25%, with differences under 50% off and 85% right in sign). RPBE met it. Trends between faces are barely tested. No measured case had a halogen, a precursor or a large ligand, or was on Mo or a silicide.", "In all 26 whole reactions that were checked against tabulated enthalpies (of metal halides, carbonyls and RuO₄), all four methods put the way from the gaseous precursor to the film too far uphill, by a mean 1.6 to 1.9 eV a molecule (47% to 57% of the mean size). Their spread doesn't show this error, and how it's shared among the steps is unknown.", "A random 162 steps were searched again on PET-MAD alone, about three times as hard and from another seed. In rev-vdW-DF2 its top was over 0.1 eV lower (about 14% of a typical barrier) in 24, and that much higher in 11. Only 10 of the lower ones were converged saddles that lead to the products, and those were at most 0.5 eV lower.", "As a test of the program alone, VASP made r²SCAN+rVV10 single points on the same structures for 1099 steps of smaller fragments without spin. Its barriers differed from our DFT code's by a mean 0.004 eV (0.6% of their mean size), and by at most 0.03."], "outcome": "The top is a saddle that was converged on DFT's forces, with a negative curvature along its mode. DFT relaxations from its two sides gave the structures before and after it. Those could stop at 0.05 eV/Å, so either may be a shelf and no true minimum.", "top_above_the_reactants_eV": {"rev-vdW-DF2": 0.32, "r²SCAN+rVV10": 0.27, "optB88-vdW": 0.32, "RPBE": 0.31, "range": "0.05 eV, 16% of their mean size (0.05 eV without RPBE)"}, "top_above_the_free_molecule_eV": {"rev-vdW-DF2": -2.86, "r²SCAN+rVV10": -2.96, "optB88-vdW": -2.82, "RPBE": -1.53, "range": "1.43 eV, 56% of their mean size (0.14 eV without RPBE)", "signs": "agree"}, "reaction_energy_eV": {"rev-vdW-DF2": 0.14, "r²SCAN+rVV10": 0.07, "optB88-vdW": 0.14, "RPBE": 0.12, "range": "0.07 eV, 60% of their mean size (0.07 eV without RPBE)", "signs": "agree"}, "rates": {"about": "By transition-state theory, at kT/h over the highest in free energy of the top and the two sides, with no tunnelling, diffusion or count of equivalent paths. Where two fragments meet, a constant is per site, and is to be multiplied by both coverages. The adsorbate's atoms vibrate harmonically on a rigid slab, with imaginary modes and those under 50 cm⁻¹ raised to that, which understates the entropy of what is loosely bound.", "°C": [200, 300, 400], "forward": {"rev-vdW-DF2_zero_point_change_to_the_top_eV": -0.01, "rev-vdW-DF2_prefactor_over_the_top_at_300_°C_per_s": "3.7e+12", "log10_rate_constant_per_s": {"rev-vdW-DF2": [9.3, 9.8, 10.3], "r²SCAN+rVV10": [9.8, 10.3, 10.6], "optB88-vdW": [9.3, 9.9, 10.3], "RPBE": [9.4, 10.0, 10.4], "range": [0.5, 0.5, 0.3], "range_without_RPBE": [0.5, 0.5, 0.3]}}, "backward": {"rev-vdW-DF2_zero_point_change_to_the_top_eV": -0.01, "rev-vdW-DF2_prefactor_over_the_top_at_300_°C_per_s": "5.9e+12", "log10_rate_constant_per_s": {"rev-vdW-DF2": [11.0, 11.3, 11.5], "r²SCAN+rVV10": [10.8, 11.1, 11.4], "optB88-vdW": [11.0, 11.3, 11.5], "RPBE": [10.8, 11.2, 11.4], "range": [0.2, 0.2, 0.1], "range_without_RPBE": [0.2, 0.2, 0.1]}}, "from_the_gas": {"about": "Of an ideal gas that is trapped at every collision, and then either leaves or takes this step, on 15 sites a nm².", "collisions_per_site_and_s_at_10_Pa": [7100.0, 6400.0, 5900.0], "log10_chance_per_collision": {"rev-vdW-DF2": [0.0, 0.0, 0.0], "r²SCAN+rVV10": [0.0, 0.0, 0.0], "optB88-vdW": [0.0, 0.0, 0.0], "RPBE": [0.0, 0.0, 0.0], "range": [0.0, 0.0, 0.0], "range_without_RPBE": [0.0, 0.0, 0.0]}}}, "in_rev-vdW-DF2": {"apart": {"NiCl2*": "Ni to 3 Ni; Cl to 2 Ni; Cl to 1 Ni", "NiCl*": "Ni to 3 Ni; Cl to 1 Ni", "Cl*": "Cl to 3 Ni"}, "along_the_path": {"before": {"eV_against_the_top_on_the_structures_mesh": -0.32, "parting_Ni1–Cl3_Å": 2.14, "bonded": "Ni to 3 Ni; Cl to 1 Ni (×2)"}, "top": {"eV_against_the_top_on_the_structures_mesh": 0.0, "parting_Ni1–Cl3_Å": 2.81, "bonded": "Ni to 3 Ni; Cl to 1 Ni; Cl to 3 Ni"}, "after": {"eV_against_the_top_on_the_structures_mesh": -0.05, "parting_Ni1–Cl3_Å": 3.47, "bonded": "Ni to 3 Ni; Cl to 1 Ni; Cl to 3 Ni"}}, "at_the_top": {"bonds_to_the_slab_Å": {"Ni1–Ni(s)": [2.32, 2.32, 2.43], "Cl2–Ni(s)": [2.31], "Cl3–Ni(s)": [2.21, 2.44, 2.45]}, "own_bonds_Å": {"Ni1–Cl2": 2.14}, "bader_charge_e": -0.59, "bader_charges_e": {"Ni1": 0.34, "Cl2": -0.46, "Cl3": -0.47}, "work_function_eV": {"clean": 5.33, "with_it": 5.21}, "d_band_centre_of_the_bonded_atoms_when_clean_eV": -1.46, "moment_of_the_cell_μB": {"clean": 41.45, "with_it": 42.1}, "largest_move_of_a_slab_atom_Å": 0.17, "wavenumbers_cm-1": "80i 55 57 80 113 164 192 231 311", "structure_Å": "Ni1 0.00 0.00 1.83; Cl2 1.78 -1.03 2.42; Cl3 -2.44 1.40 1.90; Ni(s) -1.41 0.82 0.03; Ni(s) -0.23 -1.36 -0.04; Ni(s) 1.06 0.88 -0.04; Ni(s) 2.26 -1.30 0.17; Ni(s) -3.93 0.83 0.06; Ni(s) -2.68 2.99 0.06"}}, "run_times": ["a search for a fragment's poses with the learned potential PET-MAD (67 atoms): 439 s on 16 vCPUs (AMD EPYC).", "a search for a step's saddles with the learned potential PET-MAD (67 atoms): 620 s on 16 vCPUs (Intel Xeon).", "rev-vdW-DF2 search for a saddle and its ends in our DFT code, with the learned potential PET-MAD choosing the steps, 2 runs (67 atoms): 231 to 889 s each on 16 vCPUs (AMD EPYC).", "rev-vdW-DF2 relaxation of a slab in our DFT code (64 atoms): 78 s on 16 vCPUs (AMD EPYC).", "rev-vdW-DF2 single point on a slab in our DFT code, with a search for lower electronic states, 3 runs (64 to 67 atoms): 145 to 545 s each on 16 vCPUs (AMD EPYC, Intel Xeon).", "r²SCAN+rVV10 single point on a slab in our DFT code, with a search for lower electronic states, 2 runs (64 to 67 atoms): 397 to 550 s each on 16 vCPUs (AMD EPYC, Intel Xeon).", "optB88-vdW single point on a slab in our DFT code, with a search for lower electronic states, 2 runs (64 to 67 atoms): 158 s each on 16 vCPUs (AMD EPYC).", "RPBE single point on a slab in our DFT code, with a search for lower electronic states, 2 runs (64 to 67 atoms): 199 to 316 s each on 16 vCPUs (AMD EPYC, Intel Xeon).", "searches for saddles and their ends with a learned potential, and not DFT (67 atoms): 15 s on one shared H100.", "rev-vdW-DF2 force constants of an adsorbate by finite differences in our DFT code (67 atoms): 522 s on 16 vCPUs (AMD EPYC)."]}